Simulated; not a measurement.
{"formula": "FeGa3", "space_group": "P4_2/mnm", "property": "the band gap in LAK, TASK, mTASK or HLE17, semilocal stand-ins for a hybrid", "method": {"name": "a meta-GGA made for gaps, starting from the crystal as relaxed in r²SCAN", "program": "VASP 6.6.1", "settings": {"functional": "TASK"}, "run_in": "TASK", "in_general": "Each meta-GGA is self-consistent on the ground state's structure and magnetic order, without spin–orbit coupling. In our tests against measured gaps, mean errors for s–p semiconductors and wide-gap insulators were: TASK +0.1 and −0.5 eV, mTASK +0.4 and +0.5, LAK −0.2 and −2.4, HLE17 −0.3 and −1.7, and r²SCAN −0.6 and −2.5. All were low for oxides with empty d shells, and TASK averaged −0.7 in oxides and fluorides. VASP gives the levels, and our own scripts find the band edges. Any check in GPAW calls Libxc through a wrapper of our own for LAK and HLE17, and makes some of its PAW files afresh."}, "structure": {"cell": {"a": 6.185, "c": 6.495}, "sites": [["Fe", "4f", 0.157, 0.157, 0], ["Ga", "4c", 0, 0.5, 0], ["Ga", "8j", 0.3447, 0.3447, 0.2637]], "relaxed_in": "r²SCAN", "starting_structure": "a measured one from the Crystallography Open Database"}, "values": {"band_gap_in_TASK_in_eV": 0.72, "excess_of_the_least_direct_gap_over_the_band_gap_in_TASK_in_eV": 0.27}, "notes_on_the_results": {"notes": ["Band gap in TASK, by VASP, on the structure that r²SCAN gave: 0.72 eV, indirect, from A to a point near k = (0, 0, 0.4). The least direct gap is 0.99 eV, at a point near k = (0, 0, 0.38). Here k is in the reciprocal axes of the conventional cell.", "Band gap in r²SCAN itself, by our DFT code in the ground state: 0.61 eV, indirect, from A to a point near k = (0, 0, 0.39)."]}, "run_times": {"this_calculation": ["VASP, TASK ground state and band-edge search (16 atoms, 5×5×5 k-mesh): 24 min on 16 vCPUs (AMD EPYC)."]}}